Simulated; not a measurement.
{"series": "on hydroxylated wurtzite ZnO(10-10), with 3.0 terminal OH, 3.0 bridging OH and 3.0 H₂O per nm²: TiL₄ binds at O–H and loses L as HL", "what_changes": "the ligand L", "about": "These values are gathered from the members' own records, and the series may have further members that aren't given here. A pair of members is compared in the methods that have both. The methods disagree on it if two put it in opposite orders, each by more than any stated margin, and it's otherwise too close to tell if one is within that margin. Signs are counted likewise. A percentage is null where the mean size is within the margin. Agreement between methods doesn't show that they're right.", "quantities": [{"quantity": "the barrier from the lowest earlier minimum on the surface to the saddle, in eV"}, {"quantity": "the largest rise on the whole way from the reactants to the products, any desorption included, in eV"}, {"quantity": "the saddle's energy from the gas, in eV"}, {"quantity": "the adsorption energy, in eV", "methods_and_checks": ["Plane-wave PAW DFT on slabs in the DFT code, with no zero-point terms. A learned potential proposed the structures, r²SCAN+rVV10 converged them, and any other method is a single point on those. This sort of step missed our check against measurements. Against 4 measured apparent activation energies, of silanes with silica's OH and of water with Al–CH₃, with zero-point terms added, r²SCAN+rVV10 was off by 0.27 eV on average (31% of their mean size), and too low in 2. On the same structures the error was 0.26 eV (30%) in HSE06-D3(BJ), 0.28 eV (33%) in rev-vdW-DF2, 0.48 eV (56%) in RPBE. Of 5 differences over 0.3 eV between those cases, r²SCAN+rVV10 had the right sign in 3, and was off by 0.45 eV (55%) on average. One reference was measured in supercritical CO₂, and one is our slope through two measured rates. No barrier of a metal precursor, or on a nitride, was checked. As a rough test of energies, one molecule's ligand exchanges in r²SCAN+rVV10 released this share of a whole cycle's measured heat, which includes the film's condensation: 72% for Al₂O₃. RPBE has no dispersion term, so can put a state that dispersion binds, as it does a large adsorbed molecule, far too high. The methods' agreement is therefore also counted without it."], "members": [{"member": "Cl", "note": "Its own record lists a doubt. In its adsorbed state a bond of the surface's own has already changed. ", "r²SCAN+rVV10": -1.62, "HSE06-D3(BJ)": -1.69, "rev-vdW-DF2": -1.17, "RPBE": 0.15, "ωB97M-V": -1.74}, {"member": "OiPr", "note": "Its own record lists a doubt. Its largest rise ends at a product far above its lowest.", "r²SCAN+rVV10": -1.65, "HSE06-D3(BJ)": -1.51, "rev-vdW-DF2": -1.18, "RPBE": 1.33, "ωB97M-V": -1.61}], "agreement": {"margin": 0.03, "all methods but RPBE": {"on_each_member's_sign": {"agree": 2, "disagree": 0}, "on_each_pair's_order": {"agree": 0, "disagree": 0, "too_close_to_tell": 1}}, "all methods": {"on_each_member's_sign": {"agree": 0, "disagree": 2}, "on_each_pair's_order": {"agree": 0, "disagree": 0, "too_close_to_tell": 1}}, "HSE06-D3(BJ) against r²SCAN+rVV10": {"on_each_member's_sign": {"agree": 2, "disagree": 0}, "on_each_pair's_order": {"agree": 0, "disagree": 0, "too_close_to_tell": 1}, "mean_difference": 0.035, "mean_absolute_difference_as_percent_of_the_mean_size": 6.4, "mean_absolute_difference_in_changes_between_members_as_percent_of_their_mean_size": null}, "rev-vdW-DF2 against r²SCAN+rVV10": {"on_each_member's_sign": {"agree": 2, "disagree": 0}, "on_each_pair's_order": {"agree": 0, "disagree": 0, "too_close_to_tell": 1}, "mean_difference": 0.46, "mean_absolute_difference_as_percent_of_the_mean_size": 28.1, "mean_absolute_difference_in_changes_between_members_as_percent_of_their_mean_size": null}, "ωB97M-V against r²SCAN+rVV10": {"on_each_member's_sign": {"agree": 2, "disagree": 0}, "on_each_pair's_order": {"agree": 0, "disagree": 0, "too_close_to_tell": 1}, "mean_difference": -0.04, "mean_absolute_difference_as_percent_of_the_mean_size": 4.9, "mean_absolute_difference_in_changes_between_members_as_percent_of_their_mean_size": null}, "RPBE against r²SCAN+rVV10": {"on_each_member's_sign": {"agree": 0, "disagree": 2}, "on_each_pair's_order": {"agree": 0, "disagree": 0, "too_close_to_tell": 1}, "mean_difference": 2.38, "mean_absolute_difference_as_percent_of_the_mean_size": 145.3, "mean_absolute_difference_in_changes_between_members_as_percent_of_their_mean_size": null}}}, {"quantity": "the reaction energy, in eV", "methods_and_checks": ["Plane-wave PAW DFT on slabs in the DFT code, with no zero-point terms. A learned potential proposed the structures, r²SCAN+rVV10 converged them, and any other method is a single point on those. This sort of step missed our check against measurements. Against 4 measured apparent activation energies, of silanes with silica's OH and of water with Al–CH₃, with zero-point terms added, r²SCAN+rVV10 was off by 0.27 eV on average (31% of their mean size), and too low in 2. On the same structures the error was 0.26 eV (30%) in HSE06-D3(BJ), 0.28 eV (33%) in rev-vdW-DF2, 0.48 eV (56%) in RPBE. Of 5 differences over 0.3 eV between those cases, r²SCAN+rVV10 had the right sign in 3, and was off by 0.45 eV (55%) on average. One reference was measured in supercritical CO₂, and one is our slope through two measured rates. No barrier of a metal precursor, or on a nitride, was checked. As a rough test of energies, one molecule's ligand exchanges in r²SCAN+rVV10 released this share of a whole cycle's measured heat, which includes the film's condensation: 72% for Al₂O₃. RPBE has no dispersion term, so can put a state that dispersion binds, as it does a large adsorbed molecule, far too high. The methods' agreement is therefore also counted without it."], "members": [{"member": "Cl", "note": "Its own record lists a doubt. ", "r²SCAN+rVV10": -0.97, "HSE06-D3(BJ)": -1.1, "rev-vdW-DF2": -0.64, "RPBE": 0.21, "ωB97M-V": -1.2}, {"member": "OiPr", "note": "Its own record lists a doubt. Its largest rise ends at a product far above its lowest.", "r²SCAN+rVV10": -0.91, "HSE06-D3(BJ)": -1.02, "rev-vdW-DF2": -0.7, "RPBE": 0.42, "ωB97M-V": -0.93}], "agreement": {"margin": 0.03, "all methods but RPBE": {"on_each_member's_sign": {"agree": 2, "disagree": 0}, "on_each_pair's_order": {"agree": 0, "disagree": 1}}, "all methods": {"on_each_member's_sign": {"agree": 0, "disagree": 2}, "on_each_pair's_order": {"agree": 0, "disagree": 1}}, "HSE06-D3(BJ) against r²SCAN+rVV10": {"on_each_member's_sign": {"agree": 2, "disagree": 0}, "on_each_pair's_order": {"agree": 1, "disagree": 0}, "mean_difference": -0.12, "mean_absolute_difference_as_percent_of_the_mean_size": 12.8, "mean_absolute_difference_in_changes_between_members_as_percent_of_their_mean_size": 33.3}, "rev-vdW-DF2 against r²SCAN+rVV10": {"on_each_member's_sign": {"agree": 2, "disagree": 0}, "on_each_pair's_order": {"agree": 0, "disagree": 1}, "mean_difference": 0.27, "mean_absolute_difference_as_percent_of_the_mean_size": 28.7, "mean_absolute_difference_in_changes_between_members_as_percent_of_their_mean_size": 200.0}, "ωB97M-V against r²SCAN+rVV10": {"on_each_member's_sign": {"agree": 2, "disagree": 0}, "on_each_pair's_order": {"agree": 1, "disagree": 0}, "mean_difference": -0.125, "mean_absolute_difference_as_percent_of_the_mean_size": 13.3, "mean_absolute_difference_in_changes_between_members_as_percent_of_their_mean_size": 350.0}, "RPBE against r²SCAN+rVV10": {"on_each_member's_sign": {"agree": 0, "disagree": 2}, "on_each_pair's_order": {"agree": 1, "disagree": 0}, "mean_difference": 1.25, "mean_absolute_difference_as_percent_of_the_mean_size": 133.5, "mean_absolute_difference_in_changes_between_members_as_percent_of_their_mean_size": 250.0}}}]}